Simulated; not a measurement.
{"formula": "Ba2Mg12Si7", "space_group": "P-6", "property": "spin–orbit splittings at the band edges", "method": {"name": "r²SCAN with spin–orbit coupling", "program": "dft", "known_error": "In our tests on 11 semiconductors with no atom heavier than tellurium, r²SCAN's split-off energies were typically 5% under the measured ones (in Carrier and Wei, arXiv:cond-mat/0403409), while its gaps are usually too narrow, and its spin splittings have had only one test against measurement (Sakano et al., arXiv:1205.3005)."}, "notes": ["The bands, and so the gap, were made self-consistent with spin–orbit coupling, with no atom moved."], "caution": "The crystal's structure or ground state is in some doubt; see the notes after the results.", "structure": {"cell": {"a": 11.01, "c": 4.378}, "sites": [["Ba", "1a", 0, 0, 0], ["Ba", "1d", "1/3", "2/3", 0.5], ["Mg", "3j", 0.0935, 0.3891, 0], ["Mg", "3j", 0.3913, 0.2141, 0], ["Mg", "3k", 0.0506, 0.7616, 0.5], ["Mg", "3k", 0.5436, 0.1187, 0.5], ["Si", "1e", "2/3", "1/3", 0], ["Si", "3j", 0.0771, 0.6318, 0], ["Si", "3k", 0.2615, 0.0414, 0.5]], "relaxed_in": "r²SCAN", "starting_structure": "a guess, made by putting other elements into another crystal's structure, and relaxing or resizing it with learned potentials"}, "values": {"r²SCAN_gap_without_the_coupling_eV": 0.07, "r²SCAN_gap_with_the_coupling_eV": 0.07, "valence_top_at": "Γ", "conduction_bottom_at": "H", "valence_spin_splitting_meV": 0, "valence_spin_splitting_coefficient_α_eV_Å": "under 0.05", "conduction_spin_splitting_meV": 3}, "ground_state": {"method": "r²SCAN", "program": "dft", "energy_above_hull_meV_per_atom": 4, "magnetic_order": "none"}, "notes_on_the_results": {"notes": ["Without the coupling, neither edge is a threefold level that lies clear of the other bands, so no split-off energy is given.", "Spins at the valence edge: the band's two branches lie within 1 meV of each other. Near Γ they have no splitting that is linear in k, or one with a coefficient under 0.05 eV Å.", "Spins at the conduction edge: the band's two branches lie 3.5 meV apart. The edge is a valley away from the k-points at which time reversal makes them meet, so it has no linear coefficient.", "The remaining notes are on the crystal's structure and ground state.", "Learned potentials relaxed some other structures of this formula and put them higher, and DFT didn't calculate them, so one may still be lower.", "In r²SCAN, a gap as narrow as this crystal's is often half the real one, or less."]}, "run_times": {"this_property": ["r²SCAN+SOC single point with band energies (21 atoms, 54 k-points, with a search for the band edges over many further k-points): 61 s on 16 vCPUs (AMD EPYC)."]}}